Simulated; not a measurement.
{"formula": "Sr3CoTi2O9", "space_group": "P-3m1", "property": "magnetic ground state among collinear orders", "method": {"name": "r²SCAN+U (U = 2.3 eV on Co and 1.4 eV on Ti)", "program": "dft", "known_error": "On oxides and halides with a U in our tests, it told rightly whether a magnet has a net moment or is an antiferromagnet in 158 of 184, missed measured ordered moments by 0.3 μB on average, and gave an order to 10 of 11 that really have none. Its competing phases and elements may have used one too. Put on one zero, their energies agreed within 0.13 meV per atom in nine of ten, but about one magnetic run in fifty ended in another state."}, "notes": ["The moments are spins alone, and a site's is that within a sphere whose radius is about 0.4 of its atom's shortest bond.", "In our tests on oxides, the gap in r²SCAN with a U missed measured ones by 0.5 eV on average, and was about as often too wide as too narrow.", "The nearest spins form triangles, whose three spins can't all be opposed. So a non-collinear order, which this search leaves out, may be lower."], "caution": "Some of these results are doubtful; see the notes after them.", "values": {"magnetic_order": "antiferromagnetic", "kind_of_order_is_decided_in_this_method": true, "net_moment_μB_per_formula_unit": 0.0, "site_moments_μB": {"Co": [0.98, -0.98]}, "list_of_orders": [{"order": "the ground state's order (spins opposed in 2/3 of the Co–Co pairs at 5.45 Å and all at 6.68 Å)", "energy_meV_per_magnetic_atom": -0.6}, {"order": "spins opposed in 2/3 of the Co–Co pairs at 5.45 Å and none at 6.68 Å", "energy_meV_per_magnetic_atom": -0.5}, {"order": "spins opposed in none of the Co–Co pairs at 5.45 Å and all at 6.68 Å", "energy_meV_per_magnetic_atom": -0.1}, {"order": "parallel spins", "energy_meV_per_magnetic_atom": 0}]}, "structure": {"cell": {"a": 5.451, "c": 6.68}, "sites": [["Sr", "1a", 0, 0, 0], ["Sr", "2d", "1/3", "2/3", 0.3374], ["Co", "1b", 0, 0, 0.5], ["Ti", "2d", "1/3", "2/3", 0.829], ["O", "3e", 0.5, 0, 0], ["O", "6i", 0.1631, 0.8369, 0.6624]], "relaxed_in": "r²SCAN+U (U = 2.3 eV on Co and 1.4 eV on Ti)", "starting_structure": "a calculated one from the Alexandria database"}, "ground_state": {"method": "r²SCAN+U", "program": "dft", "energy_above_hull_meV_per_atom": 24}, "notes_on_the_results": {"notes": ["By their coarse meshes of k-points, the list's energies can be several meV off.", "The lowest orders that were compared lie within 1 meV per magnetic atom of each other, so in this method the crystal would order only below about 10 K, if at all, unless other pairs of spins couple more strongly.", "Spins are opposed in 2/3 of the Co–Co pairs at 5.45 Å and in all at 6.68 Å. The spins form alternating (101) layers, 3.9 Å apart.", "This is the lowest state found from nine collinear starts. The list's distances and energies, per Co, are from rougher runs with fewer k-points, on the structure relaxed from parallel spins. With the full k-points, and relaxed only where that promised a gain, this state lies 0.6 meV per Co below parallel spins. Relaxing this order promised next to no gain, so its structure is the one to which the parallel start relaxed. The list leaves out the state without moments, which lies at +434.", "The electrons with a U may settle in several states, and this is the lowest that a search found in this cell. The orbitals with a U have less symmetry than the starting structure, and the atoms were free to follow. A run that starts from free atoms' orbitals, with high parallel spins, ends instead in another insulating state with moments of 3.3 μB. That lies 60 meV per atom above the lowest state that a search of the orbitals finds, with both on a starting guess that a learned potential had relaxed and DFT hadn't."]}}